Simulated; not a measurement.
{"defect": "interstitial O", "place": "5.0 Å into the 4H-SiC from interface 2, the C face, (000-1), of 4H-SiC under Al₂O₃", "stack": "Al₂O₃ on 4H-SiC(0001)", "series": ["interstitial O in a stack of Al₂O₃ on 4H-SiC(0001), by its depth at interface 2, the C face, (000-1), of 4H-SiC under Al₂O₃"], "model": "The clean cell has 285 atoms and is 11.1 × 11.1 Å in the plane. It repeats 12 Å of 4H-SiC and 12 Å of amorphous Al₂O₃, with no vacuum. The cell is a periodic stack of 12 Å of 4H-SiC(0001), at its own r²SCAN lattice in the plane, and 12 Å of amorphous Al₂O₃, of about 3.1 g/cm³. The channel's two faces have 13 Si–O, 7 C–Al, 6 C–O, 2 C–H and 2 Si–H bonds. The film has just enough oxygen to close every shell. The learned potentials NEP89 and PET-MAD melted the film and cooled it over about 90 ps, with restraints that kept the faces' chosen bonds, the layers and a small dipole, and kept it from crystallising. It was chosen from several such quenches for a clean gap and a weak field in the channel, in r²SCAN. r²SCAN made and undid 12 defects in it, to let it settle, and relaxed its atoms and its period. A real interface has many local structures, and this is only one model. The disorder of so small a cell leaves a built-in field of about 0.9 V/nm in the film, in HSE06, which shifts its levels with depth.", "method": "Plane-wave PAW DFT in our DFT code, with waves that fade out about a cutoff of 510 eV and end at 561, the one k-point (¼, ¼, ¼) and 0.01 eV of Gaussian smearing. The meta-GGA r²SCAN and the screened hybrid HSE06 each relaxed all the atoms, at a fixed lattice. The learned potential PET-MAD, which knows no charge, relaxed 68 starts near this site and proposed 26 forms. Rough neutral single points, and then the relaxed states' orbitals, suggested which charges could be stable with the Fermi level between about -0.2 and 3.1 eV on HSE06's scale below. No charge past ±4 was tried, nor past ±2 in a cell that differs from the clean one only by an O atom or an added H. r²SCAN relaxed the likeliest forms, and some that were built by rule, with the charge +2, +1, 0, −1 or −2. In each charge that it held, it also relaxed any new form among the lowest two that another learned potential found from those forms and 32 or more distortions. That search had two rounds, whose starts and forms are counted together, repeats included. The second had more and other distortions, and handed up to twice as many forms to r²SCAN. HSE06 relaxed the lowest of them and further starts, with the charge +2, +1, 0, −1 or −2. Each charge's lowest state was then solved again, in every functional, with a free spin and a search for lower electronic states. A charge counts only if it stays at the defect. Its periodic images are removed by this study's own solution of Komsa and Pasquarello's model, with a Gaussian charge and a fitted dipole between layers of calculated permittivity, lined up at the far atoms. As a check, HSE06 relaxed each state again in a cell of twice the area, without that search. A layer's band edges are calculated apart, in the same functional on a k-mesh, and lined up by the potential at its inner atoms. They are the bulk material's, and lack a thin layer's confinement, though a monolayer's are those of the lone sheet. A crystal's have r²SCAN's shift from spin–orbit coupling, which nothing else has, and a glass's lie in the tails of its bands. No energy has vibrations or temperature.", "known_errors": "Against 10 measured levels of dangling bonds at Si and SiC under SiO₂, HSE06 was 0.58 eV off on average (28% of the gap). That failed our check, as it did no better between like cases than predicting no change. On Si its +1/0 levels were on average 0.31 eV too low (28%), and its 0/−1 levels 0.13 eV too high (12%). On SiC those of a C adatom over a second-layer C, which may not be the measured centre, were 2.01 eV too high (62%). On the hollow site, which was tried afterwards, its +1/0 level was 0.43 eV too low (13%), and its 0/−1 level 0.92 eV too high (28%). Against 46 measured levels of main-group defects in bulk crystals, placed in the middle of such stacks' channels, HSE06 gave a value for 43, and was 0.13 eV off on average (7% of the gap). That missed our marks, but beat predicting no change between like cases. Against 24 measured levels of transition metals placed likewise, HSE06 was 0.18 eV off on average (13% of the gap). That passed our check. Against 9 measured levels in insulators, which are less surely assigned, HSE06 gave a value for 7, and was 0.54 eV off on average (8% of the insulator's calculated gap), mostly too low. That missed our marks, but beat predicting no change between like cases. Against 36 measured valence offsets at insulators, HSE06 was 0.73 eV off on average (36% of their size), mostly too low. That missed our marks, but beat predicting no change between like cases. HSE06's isotropic hyperfine couplings were a median of 22% from 9 measured ones. That missed our marks, but beat predicting no change between like cases. This stack's HSE06 barrier for holes from 4H-SiC into amorphous Al₂O₃, at its (0001) face, is 0.25 eV (14%) under one laboratory's measurement. This stack's HSE06 barrier for electrons from 4H-SiC into amorphous Al₂O₃, at its (0001) face, is 0.89 eV (57%) under one laboratory's measurement. A 4×4 k-mesh moved r²SCAN's formation energies of seven defects by up to 0.03 eV (about 1%) in a stack on Si that is 12 Å wide, and a Si vacancy's by 0.18 eV (about 5%) in one of 11 Å. The search for forms had one round unless the method says two, and it can miss a lower one, above all in a glass. After one round, a harder search put some charge over 0.1 eV lower in r²SCAN in 18 of 70 random defects, by 0.55 eV on average (19% of those formation energies) and up to 1.3. After two, a third round did so in 8 of 50 others, by 0.47 eV on average (23% of those formation energies) and up to 1.0. A state with fewer than two unpaired electrons had our DFT code's light search for lower electronic states, and its standard one lowered none of 180 such states. In 139 defects, VASP's r²SCAN levels on the same structures differed by 0.02 eV on average (0.8% of the first layer's HSE06 gap).", "notes": ["In HSE06 the conduction band of amorphous Al₂O₃ reaches into the gap of 4H-SiC, to 2.89 eV, so a level or a Fermi level over that lies in that band.", "At a level outside the gap of 4H-SiC, one of the two charges would in time give its carrier to those bands. It stays at the defect here, since this thin cell's gap is wider or its own atoms hold it.", "In the cell of twice the area, the stack rearranged far from the defect in charge −1, so that gives no check."], "conventions": "Edges, levels and orbitals count from each functional's own valence edge of 4H-SiC, where that layer comes nearest to the defect. A formation energy has the Fermi level there, and exchanges atoms with O₂ molecules. Atoms keep their numbers in the clean stack. The near atoms' places count from the defect's centre, with z across the layers. Each is at its periodic image nearest that, so a bond may cross the cell's edge. An IAO charge is an atom's charge in our DFT code's intrinsic atomic orbitals. A distortion includes any shift of whole layers against each other, which so small a cell can exaggerate.", "band_edges_eV": {"HSE06": {"4H-SiC": {"valence": 0.0, "conduction": 3.13}, "amorphous Al₂O₃": {"valence": -2.55, "conduction": 2.89}}, "r²SCAN": {"4H-SiC": {"valence": 0.0, "conduction": 2.6}, "amorphous Al₂O₃": {"valence": -2.12, "conduction": 2.26}}, "G₀W₀ from HSE06, in the bulk crystal, on HSE06's scale, with no like correction to the defect's levels": {"known_error": "G₀W₀'s edges aren't shown to be better than the hybrids'. It has no vertex terms or vibrations, its gap of Si is 1.41 eV, or 26% over the 1.12 measured at room temperature, and a start from r²SCAN made seven crystals' gaps 6 to 15% narrower.", "4H-SiC": {"valence": -0.68, "conduction": 3.01}}}, "lowest held charges as the Fermi level rises through the gap of 4H-SiC": {"HSE06": ["+1", "0", "−1 (with carriers in a trap beside the site)", "−2"]}, "U = E(q+1) + E(q−1) − 2E(q), in eV, by q": {"+1": {"HSE06": 0.34, "r²SCAN": 0.31}}, "to_add_to_HSE06's_formation_energies_eV": {"with O from amorphous Al₂O₃ that is in equilibrium with the element Al": 5.0}, "agreement_of_the_functionals": {"formation_energies_of_one_sign": "5 of 5"}, "run_times": ["r²SCAN relaxation in our DFT code, 36 runs (285 to 286 atoms): 49 to 587 s each on 16 vCPUs (AMD EPYC, AMD EPYC 9755, Intel Xeon, Intel Xeon 6975P-C).", "search of the defect's forms with the learned potential PET-MAD, 2 runs (286 atoms): 471 to 492 s each on 16 vCPUs (Intel Xeon).", "r²SCAN single point with a search for lower states in our DFT code, 7 runs (285 to 286 atoms): 80 to 417 s each on 16 vCPUs (AMD EPYC, Intel Xeon, Intel Xeon 6975P-C).", "r²SCAN rough single points on the proposed forms in our DFT code, 7 runs (286 atoms): 23 to 242 s each on 16 vCPUs (AMD EPYC, Intel Xeon).", "relaxations with a learned potential, and not DFT, 10 runs (286 atoms): 6 to 14 s each on one shared H100.", "HSE06 relaxation in our DFT code, 6 runs (285 to 286 atoms): 221 to 1,845 s each on 16 vCPUs (AMD EPYC, Intel Xeon).", "HSE06 single point with a search for lower states in our DFT code (285 atoms): 33 s on one H200.", "HSE06 relaxation in our DFT code, 7 runs (286 to 571 atoms): 29 to 65 s each on one H100.", "HSE06 single point with a search for lower states in our DFT code, 10 runs (286 atoms): 31 to 62 s each on one H100.", "HISS single point with a search for lower states in our DFT code, 5 runs (286 atoms): 46 to 75 s each on one H100.", "HISS single point with a search for lower states in our DFT code (285 atoms): 75 s on one H200.", "TASK single point with a search for lower states in our DFT code, 5 runs (286 atoms): 10 to 20 s each on one H100.", "TASK single point with a search for lower states in our DFT code (285 atoms): 85 s on 16 vCPUs (AMD EPYC).", "r²SCAN relaxation in our DFT code (285 atoms): 13 s on one H100."]}